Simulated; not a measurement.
{"formula": "LaAmI4", "space_group": "C2/c", "property": "magnetic ground state among collinear orders", "method": {"name": "r²SCAN+rVV10", "program": "dft", "known_error": "On compounds of Ce, Yb and the actinides in our tests, it told rightly whether a magnet has a net moment or is an antiferromagnet in 29 of 41, and gave moments to 30 of 43 that have no magnetic order."}, "notes": ["The moments are spins alone, and a site's is that within a sphere whose radius is about 0.4 of its atom's shortest bond.", "The values with spin–orbit coupling rest on a further run, with no atom moved and the spins started along c. All the others leave it out.", "Nearly all the compounds of Am from which the hull is built are copies of like elements' compounds, so a missing competing phase is likelier than usual.", "In our tests against measurement, r²SCAN bound trivalent americium too weakly, by about 0.8 eV for each Am atom, and tetravalent by 0.4. So it can make americium divalent where it really isn't.", "r²SCAN puts the filled 5f levels of americium too high and the empty ones too low, so the real gap may be much wider than r²SCAN's, as it was by 1.5 to 2 eV in our tests of three dioxides.", "The ground state's band edges weren't searched for again with spin–orbit coupling, so its gap with that may be too wide. The ground state's two gaps alone don't show whether spin–orbit coupling has inverted the bands."], "caution": "Some of these results are doubtful; see the notes after them.", "structure": {"cell": {"a": 10.172, "b": 14.69, "c": 7.461, "beta": 125.39}, "sites": [["La", "4e", 0, 0.0002, 0.25], ["Am", "4e", 0, 0.634, 0.25], ["I", "8f", 0.1249, 0.1811, 0.0924], ["I", "8f", 0.1903, 0.4378, 0.2591]], "relaxed_in": "r²SCAN+rVV10", "starting_structure": "a guess, made by putting other elements into another crystal's structure, with its cell estimated from like compounds, by learned potentials and a fit to DFT's volumes"}, "values": {"magnetic_order": "antiferromagnetic", "kind_of_order_is_decided_in_this_method": true, "net_moment_μB_per_formula_unit": 0.0, "site_moments_μB": {"Am": [6.76, -6.76]}, "with_spin_orbit": {"sizes_of_spin_moments_μB": {"Am": 6.59}}, "without_it_on_the_same_k_points": {"sizes_of_spin_moments_μB": {"Am": 6.76}}, "list_of_orders": [{"order": "the ground state's order (spins opposed in 3/4 of the Am–Am pairs at 5.42 Å and none at 7.45 Å)", "energy_meV_per_magnetic_atom": -21}, {"order": "parallel spins", "energy_meV_per_magnetic_atom": 0}, {"order": "spins opposed in half of the Am–Am pairs at 5.42 Å and none at 7.45 Å", "energy_meV_per_magnetic_atom": 2.5}, {"order": "spins opposed in 1/4 of the Am–Am pairs at 5.42 Å and all at 7.45 Å", "energy_meV_per_magnetic_atom": 2.8}, {"order": "spins opposed in all of the Am–Am pairs at 5.42 Å and none at 7.45 Å", "energy_meV_per_magnetic_atom": 4.6}]}, "ground_state": {"method": "r²SCAN+rVV10", "program": "dft", "energy_above_hull_meV_per_atom": 0}, "notes_on_the_results": {"notes": ["By their coarse meshes of k-points, the list's energies can be several meV off.", "Spins are opposed in 3/4 of the Am–Am pairs at 5.42 Å and in none at 7.46 Å. The spins form (110) layers 1.9 to 5.3 Å apart, two up and two down.", "This is the lowest state found from nine collinear starts. The list's distances and energies, per Am, are from rougher runs with fewer k-points, on the structure relaxed from parallel spins. With the two compared states relaxed and with the full k-points, this state lies 7.0 meV per Am below parallel spins. The list leaves out further states, from +4.8 up. In the list, the states at 0 and +2.8 are metals."]}}